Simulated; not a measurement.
{"formula": "CoNi15Ge4", "space_group": "P4/mmm", "property": "magnetic ground state among collinear orders", "method": {"name": "r²SCAN", "program": "dft", "known_error": "On metals of V to Ni other than oxides and halides in our tests, it told rightly whether a magnet has a net moment or is an antiferromagnet in 82 of 96, made strong magnets' net moments 14% too large on average, and gave moments to 13 of 22 that have no magnetic order. Its competing phases and elements may have used any of our builds. Put on one zero, their energies agreed within 0.13 meV per atom in nine of ten, but about one magnetic run in fifty ended in another state."}, "notes": ["The moments are spins alone, and a site's is that within a sphere whose radius is about 0.4 of its atom's shortest bond.", "A label such as Ni1 counts that element's sites, in the structure's order.", "Moments that are too large can reverse the polarisation's sign, as they do in iron.", "r²SCAN puts the magnetic metals Cr, Fe and Co too low in energy beside many of their compounds, so one that has been made can seem unstable, most of all where that element is among its competing phases.", "In our tests r²SCAN made most magnetic metals' net moments too large, a few by over half. A weak moment can be several times too large, and even a large one may not be real."], "caution": "Some of these results are doubtful; see the notes after them.", "values": {"magnetic_order": "ferromagnetic", "kind_of_order_is_decided_in_this_method": false, "net_moment_μB_per_formula_unit": 5.66, "magnetisation_T": 0.3, "site_moments_μB": {"Co": 2.14, "Ni1": 0.83, "Ni2": 0.11, "Ni3": 0.24, "Ni4": 0.07, "Ni5": 0.59}, "spin_polarisation_at_fermi_level_percent": -62, "list_of_orders": [{"order": "parallel spins", "energy_meV_per_magnetic_atom": 0}, {"order": "spins opposed in none of the Co–Ni1 pairs at 2.49 Å, none of the Co–Co pairs at 3.53 Å and all at 17.63 Å", "energy_meV_per_magnetic_atom": 0.5}, {"order": "spins opposed in half of the Co–Ni1 pairs at 2.49 Å, all of the Co–Co pairs at 3.53 Å and none at 17.63 Å (0.5 μB on Ni)", "energy_meV_per_magnetic_atom": 57}]}, "structure": {"cell": {"a": 3.526, "c": 17.631}, "sites": [["Co", "1a", 0, 0, 0], ["Ni", "1c", 0.5, 0.5, 0], ["Ni", "2e", 0, 0.5, 0.5], ["Ni", "2h", 0.5, 0.5, 0.1991], ["Ni", "2h", 0.5, 0.5, 0.3996], ["Ni", "4i", 0, 0.5, 0.0978], ["Ni", "4i", 0, 0.5, 0.2992], ["Ge", "2g", 0, 0, 0.199], ["Ge", "2g", 0, 0, 0.3996]], "relaxed_in": "r²SCAN", "starting_structure": "a calculated one from the Alexandria database"}, "ground_state": {"method": "r²SCAN", "program": "dft", "energy_above_hull_meV_per_atom": 13}, "notes_on_the_results": {"notes": ["By their coarse meshes of k-points, the list's energies can be several meV off.", "The polarisation is averaged over about 0.1 eV, and is negative since it favours the minority spin.", "The magnetic order is undecided, since the lowest states are too close to rank with confidence. One of them has opposed spins and no net moment, and the values are for another.", "This is the lowest state found from 14 collinear starts. The list's distances and energies, per magnetic atom, are from rougher runs with fewer k-points, on the structure relaxed from parallel spins. With the full k-points, and relaxed only where that promised a gain, the best other state lies 0.8 meV per magnetic atom higher. The list leaves out further states, from +58 up. The atoms that count as magnetic here are all of the Co and 1/3 of the Ni."]}}